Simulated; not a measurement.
{"formula": "La2ScIr4As3", "space_group": "P-4m2", "property": "relaxed structure and formation energy", "method": {"name": "r²SCAN", "program": "our DFT code", "known_error": "On compounds other than oxides and halides in our tests, it missed measured formation enthalpies by 0.06 eV per atom and volumes by 1.6% on average. Its competing phases and elements may have used any of our builds. Put on one zero, their energies agreed within 0.13 meV per atom in nine of ten, but about one magnetic run in fifty ended in another state."}, "notes": ["A learned potential took the relaxation's first steps, and DFT finished it. No distortion of lower symmetry was looked for, except any that an order of spins or orbitals brings, so the crystal may be unstable against one.", "The values with spin–orbit coupling rest on a further run, with no atom moved. All the others leave it out. In our tests on six compounds, our DFT code and VASP differed by 0.01 eV per atom on average in the coupling's effect on the formation energy.", "The hull is built from a list of measured and predicted phases of these elements, in the same method. Most of those were relaxed by a learned potential and then loosely by DFT, which in a few left the potential's cell as it was.", "In our tests the cohesive energies of 22 transition metals missed by 0.4 eV per atom on average, and a compound carries its elements' errors in proportion.", "The states at the Fermi level are averaged over about 0.1 eV.", "A label such as Ir1 counts that element's sites, in the structure's order.", "Our list of phases has no other structure of this formula, so none was compared."], "values": {"formation_energy_eV_per_atom": -0.96, "energy_above_hull_meV_per_atom": 134, "cohesive_energy_eV_per_atom": 5.86, "band_gap_eV": 0.0, "states_at_fermi_level_per_eV_per_atom": 0.45, "unenhanced_sommerfeld_coefficient_mJ_per_K2_per_mol_of_atoms": 1.05, "density_g_per_cm3": 11.46, "volume_Å3_per_atom": 19.07, "magnetic_order": "none", "formation_energy_with_spin_orbit_eV_per_atom": -0.943, "band_gap_with_spin_orbit_eV": 0.0, "states_at_fermi_level_with_spin_orbit_per_eV_per_atom": 0.45, "dimensions_of_bonding": 3, "is_polar": false, "nearest_neighbours_Å": {"Ir–As": 2.46, "Sc–Ir": 2.65, "La–As": 3.17}, "neighbours": {"La": "6 As (4 at 3.17 and 2 at 3.57 Å), 8 Ir (4 at 3.20 and 4 at 3.35 Å) and 2 Sc at 3.57 Å [LaAs₆ trigonal prism; 1 more As at 4.07 Å]", "Sc": "4 Ir at 2.65 Å, 4 As at 2.93 Å and 4 La at 3.57 Å", "Ir1 and Ir2": "4 As at 2.52 Å, 4 Ir at 2.93 Å and 4 La at 3.35 Å [IrAs₄ tetrahedron]", "Ir3": "3 As (1 at 2.46 and 2 at 2.65 Å), 2 Sc at 2.65 Å and 4 La at 3.20 Å", "As1": "4 Ir at 2.65 Å, 4 Sc at 2.93 Å and 4 La at 3.57 Å [distorted AsIr₄Sc₄La₄ cuboctahedron]", "As2": "5 Ir (1 at 2.46 and 4 at 2.52 Å) and 4 La at 3.17 Å"}, "lowest_mixture_of_other_formulas": [{"formula": "ScIr7", "space_group": "Fm-3m", "share_of_atoms": 0.427, "formation_energy_eV_per_atom": -0.389, "structure_is_from": "Alexandria"}, {"formula": "LaAs", "space_group": "Fm-3m", "share_of_atoms": 0.4, "formation_energy_eV_per_atom": -1.838, "structure_is_from": "the Materials Project"}, {"formula": "ScAs", "space_group": "Fm-3m", "share_of_atoms": 0.093, "formation_energy_eV_per_atom": -1.593, "structure_is_from": "the Materials Project"}, {"formula": "IrAs2", "space_group": "P2_1/c", "share_of_atoms": 0.08, "formation_energy_eV_per_atom": -0.555, "structure_is_from": "the Materials Project"}], "energy_above_that_mixture_meV_per_atom": 134}, "structure": {"cell": {"a": 4.15, "c": 11.075}, "sites": [["La", "2g", 0, 0.5, 0.2625], ["Sc", "1a", 0, 0, 0], ["Ir", "1c", 0.5, 0.5, 0.5], ["Ir", "1d", 0, 0, 0.5], ["Ir", "2g", 0, 0.5, 0.8517], ["As", "1b", 0.5, 0.5, 0], ["As", "2g", 0, 0.5, 0.6297]], "relaxed_in": "r²SCAN", "before_relaxation": {"source": "a calculated one from the Alexandria database", "space_group": "P-4m2", "cell": {"a": 4.165, "c": 11.16}, "sites": [["La", "2g", 0, 0.5, 0.2633], ["Sc", "1a", 0, 0, 0], ["Ir", "1c", 0.5, 0.5, 0.5], ["Ir", "1d", 0, 0, 0.5], ["Ir", "2g", 0, 0.5, 0.852], ["As", "1b", 0.5, 0.5, 0], ["As", "2g", 0, 0.5, 0.6306]]}}, "notes_on_the_results": {"notes": ["Through its 6 As, La shares faces with 2 La, edges with 2 La, 2 Sc and 9 Ir, and corners with 8 La (La–As–La 131 to 136°), 4 Sc and 10 Ir. Through its 4 As, Sc shares edges with 4 La, 4 Sc and 4 Ir, and corners with 8 La, 4 Sc (Sc–As–Sc 180°) and 8 Ir. Through their 4 As, Ir1 and Ir2 each share edges with 4 La and 4 Ir, and corners with 8 La and 8 Ir (Ir–As–Ir 111 to 125°). Through its 3 As, Ir3 shares edges with 5 La and 2 Sc, and corners with 2 La, 4 Sc and 10 Ir (Ir–As–Ir 103 to 125°).", "The formation energy is relative to double hcp La, hcp Sc (ferromagnetic in r²SCAN, unlike the real metal; the moments lower that metal by about 40 meV per Sc atom), fcc Ir and black As (not its usual form).", "No lower state came from starting with parallel spins."]}, "run_times": {"relaxation_and_ground_state": ["The learned potential PET-MAD, first guess at the structure, which DFT may not use (10 atoms): 12 s on 4 vCPUs (AMD EPYC).", "Our DFT code, r²SCAN single point, 5 runs (10 atoms): from 13 s (196 k-points, light settings) to 26 s (432 k-points) on 4 vCPUs (AMD EPYC), summing to 1.8 min.", "Our DFT code, r²SCAN relaxation (10 atoms, 196 k-points, 7 steps): 35 s on 4 vCPUs (AMD EPYC).", "Our DFT code, r²SCAN single point with band energies (10 atoms, 256 k-points, bands at 115 k-points): 13 s on 16 vCPUs (AMD EPYC).", "Our DFT code, r²SCAN single point with density of states (10 atoms, 147 k-points, 1,176-point k-mesh for the density of states): 31 s on 4 vCPUs (AMD EPYC).", "Our DFT code, r²SCAN+SOC single point with density of states (10 atoms, 147 k-points, 1,176-point k-mesh for the density of states): 38 s on 16 vCPUs (AMD EPYC).", "Together these used 26 vCPU-minutes."]}}